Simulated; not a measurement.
{"formula": "PdCuZnAl", "space_group": "P4mm", "property": "orbital make-up of the electronic states", "method": {"name": "r²SCAN, with Löwdin's projections of the states", "program": "our DFT code", "known_error": "In our tests on 61 crystals, our DFT code and VASP agreed within 0.05 eV on a centre and 1 point on a share nine times in ten, but another choice of orbitals often changes a share by 10 to 60% of itself, and typically moves a centre by 0.1 eV, or by 0.3 for an early metal's d and 0.7 for a metal's p."}, "notes": ["Our DFT code projects the states on free atoms' orbitals, made orthogonal by Löwdin's method, and our own script averages over energy, so counts and shares are approximate.", "A shell's centre is the mean energy of the middle 80% of its filled states, over all its element's atoms, and its marks are the means around their 10% and 90% points. Its count includes its share of the bonds, so a formally empty shell has one too.", "In our tests against measurement (in arXiv:1505.05245 and arXiv:2007.11150), r²SCAN put the d states of Zn and Cd 1.6 to 3.2 eV too high.", "Energies are from the Fermi level, and states are counted down to −12 eV, or −17 for Zn 3d and Al 3p. A shell may have gaps between its marks, so its centre is a mean and needn't be a level. Weight in a distant band can pull a mark far out, and the centre too.", "Densities of states are of both spins, and are converged to about 5%, except beside narrow peaks and in dips. Those at the Fermi level are averaged over about 0.1 eV, so beside a steep edge they take in its tail."], "caution": "Some of these results are doubtful; see the notes after them.", "values": {"filled_shells": {"Pd 4d": {"electrons_per_atom": 9.5, "centre_eV": -3.85, "lower_mark_eV": -5.9, "upper_mark_eV": -2.2}, "Cu 3d": {"electrons_per_atom": 9.8, "centre_eV": -3.73, "lower_mark_eV": -4.9, "upper_mark_eV": -2.8}, "Zn 3d": {"electrons_per_atom": 10.0, "centre_eV": -7.69, "lower_mark_eV": -8.0, "upper_mark_eV": -6.9}, "Al 3p": {"electrons_per_atom": 2.6, "centre_eV": -4.3, "lower_mark_eV": -8.2, "upper_mark_eV": -0.8}}, "states_at_the_fermi_level_per_eV_per_atom": 0.27, "mean_states_per_eV_per_atom_in_ranges_from_the_fermi_level": {"−1.5 to 0 eV": 0.33, "−0.3 to 0 eV": 0.29, "0 to 0.3 eV": 0.26, "0 to 1.5 eV": 0.23}, "shares_at_the_fermi_level_percent": {"Al 3p": 29, "Pd 4d": 18, "Cu 3d": 7, "Zn 3d": 1, "the rest": 46}, "states_at_the_fermi_level_per_eV_per_atom_of_its_element": {"Pd 4d": 0.19, "Cu 3d": 0.073, "Zn 3d": 0.008, "Al 3p": 0.3}}, "structure": {"cell": {"a": 3.008, "c": 5.921}, "sites": [["Pd", "1a", 0, 0, 0], ["Cu", "1a", 0, 0, 0.49], ["Zn", "1b", 0.5, 0.5, 0.7262], ["Al", "1b", 0.5, 0.5, 0.2456]], "relaxed_in": "r²SCAN", "starting_structure": "a calculated one from the Alexandria database"}, "ground_state": {"method": "r²SCAN", "program": "our DFT code", "energy_above_hull_meV_per_atom": 46, "magnetic_order": "none"}, "notes_on_the_results": {"notes": ["Within 1.5 eV of the Fermi level the density of states, per eV and atom and averaged over about 0.1 eV, is highest (0.43) at −1.45 eV. Within 1.5 eV of the Fermi level it is lowest (0.20) at +1.15 eV.", "The rest of the states lies in shells that aren't named, such as most elements' outer s, or in no orbital, as between the atoms. At the Fermi level it is so large that the named shells are a poor description. Most metals' empty p shells aren't projected on, so their neighbours' counts and shares take in part of that weight."]}, "run_times": {"this_property": ["Our DFT code, r²SCAN single point with density of states (4 atoms, 864 k-points, 5,324-point k-mesh for the density of states): 38 s on 4 vCPUs (AMD EPYC)."]}}